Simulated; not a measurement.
{"formula": "Ca2FeO3Br", "space_group": "P4/nmm", "property": "magnetic ordering temperature, exchange couplings and magnons", "method": {"name": "r²SCAN linear response, with a classical Monte Carlo", "program": "The DFT code and UppASD 6.0.2", "known_error": "On insulators it came within a fifth of the measured ordering temperature for 10 of 16 in our first test, but within a quarter for only 3 of 11 in a second, where it gave 0.5 to 5 times the measured one."}, "notes": ["The spins are turned slightly, with all the electrons free to relax, and the energy is mapped on E = −Σ J e·e over pairs of unit vectors, so a positive J favours parallel spins.", "The response is on a k-mesh of 50 points, with 292 empty bands and a smearing of 0.05 eV.", "The response leaves out the U with which the crystal was relaxed.", "The Curie–Weiss temperature is much rougher than an ordering temperature, and can have the wrong sign where couplings compete.", "A coupling's neighbours are the number of such pairs that an atom of its first site has, on average.", "With the same couplings, quantum spins S would have mean-field and Curie–Weiss temperatures (S + 1)/S times as large as these classical ones.", "For Cr, Mn, Fe and Ni, r²SCAN's couplings are about 1.1 to 1.7 times too strong (judging by Alaei et al., arXiv:2504.15764). Classical spins order too low, which partly hides that in the temperature.", "An element's sites are numbered as they come in the structure.", "The remaining notes are on the crystal's structure and ground state.", "In our tests on oxides, the gap in r²SCAN with a U missed measured ones by 0.5 eV on average, and was about as often too wide as too narrow.", "r²SCAN+U+rVV10 can choose the wrong magnetic order, or give one to a crystal that really has none."], "caution": "Some of these results are doubtful; see the notes after them.", "values": {"neel_temperature_K": 412, "mean_field_temperature_K": 916, "curie_weiss_temperature_K": -844, "model_keeps_the_order": true, "magnon_bandwidth_meV": 103, "fastest_magnon_speed_km_per_s": 42, "mean_spins_with_what_they_induce_μB": {"Fe": 4.68}, "chief_couplings": [{"pair": "Fe–Fe", "distance_Å": 3.83, "neighbours": 4, "spins": "opposed", "J_meV": -56.5}, {"pair": "Fe–Fe", "distance_Å": 5.41, "neighbours": 4, "spins": "parallel", "J_meV": 1.4}, {"pair": "Fe–Fe", "distance_Å": 6.26, "neighbours": 4, "spins": "half opposed", "J_meV": -0.35}, {"pair": "Fe–Fe", "distance_Å": 7.66, "neighbours": 4, "spins": "parallel", "J_meV": 1.2}]}, "structure": {"origin_choice": 2, "cell": {"a": 3.828, "c": 14.702}, "sites": [["Ca", "2c", 0.25, 0.25, 0.0873], ["Ca", "2c", 0.25, 0.25, 0.314], ["Fe", "2c", 0.25, 0.25, 0.8081], ["O", "2c", 0.25, 0.25, 0.9366], ["O", "4f", 0.75, 0.25, 0.2146], ["Br", "2c", 0.25, 0.25, 0.5926]], "relaxed_in": "r²SCAN+U+rVV10 (U = 2.5 eV on Fe)", "starting_structure": "a calculated one from the Materials Cloud three-dimensional crystals database, as copied in the data set Massive Atomic Diversity"}, "ground_state": {"method": "r²SCAN+U+rVV10", "program": "dft", "energy_above_hull_meV_per_atom": 0, "magnetic_order": "antiferromagnetic"}, "notes_on_the_results": {"notes": ["In this calculation it is an insulator. The moment on O1 (0.19 μB) counts as induced, and not as a spin.", "All of one atom's couplings add up to: Fe +237 meV. In such a sum each counts as positive where it favours this order. The model fades them out between 7 and 14 Å, and each sum is of the faded ones, though the chief couplings are given whole. In the model, parallel spins lie 227 meV per spin above this order, with the structure held.", "In the model this order is stable against every small turn, so no spiral, canting or other order lies lower.", "In one direction its order has next to no stiffness, since its layers or chains are hardly coupled or since couplings cancel, and a lone layer or chain of such spins never quite orders. So the Monte Carlo's figure is only an estimate: the temperature at which the order spreads across the finite sample that was simulated, or across one of its layers. Whether and where the real crystal orders would depend on its anisotropy and on quantum fluctuations, which are left out.", "The magnons are from linear spin-wave theory without anisotropy. The long waves' speed in the slowest direction couldn't be settled."]}, "run_times": {"this_property": ["r²SCAN single point (28 atoms, 32 k-points, spin-polarised, light settings): 24 s on 4 vCPUs (AMD EPYC).", "r²SCAN single point with exchange couplings (28 atoms, 50 k-points, spin-polarised): 4.7 min on 16 vCPUs (AMD EPYC).", "UppASD, classical Heisenberg Monte Carlo temperature scan with the model's ground state and spin waves (4 spins and 200 couplings per cell, supercells of some thousands of spins): 60 s on 16 vCPUs (AMD EPYC).", "Together these used 93 vCPU-minutes."]}}